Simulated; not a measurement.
{"series": "A molecule parts over two of the surface's atoms (the etchant: HF; the proton's relay: none; the surface: bare amorphous Al₂O₃; the atoms to which its halves are drawn: Al and O; the earlier steps' gas: HF)", "what_changes": "the number of earlier steps on that atom", "about": "These values are gathered from the members' own records, and the series may have further members that aren't given here. A pair of members is compared in the methods that have both. The methods disagree on it if two put it in opposite orders, each by more than any stated margin, and it's otherwise too close to tell if one is within that margin. Signs are counted likewise. A percentage is null where the mean size is within the margin. Agreement between methods doesn't show that they're right.", "quantities": [{"quantity": "the reaction energy, in eV", "methods_and_checks": ["Plane-wave PAW DFT on slabs in VASP 6.6.1, with no zero-point terms. A learned potential proposed the structures, r²SCAN+rVV10 converged them, and any other method is a single point on those. This sort of step hasn't been checked against measurements. Where 17 saddles from the same search were set against experiments, mostly for small molecules on silicon and metals, r²SCAN+rVV10's energy from the gas was off by 0.38 eV on average (70% of their mean size), and too low in 16. These checks, and any counts of repeated searches, are from calculations in our DFT code, another code. The quickest 26 of 28 steps that were searched afresh in both codes had the same sort of outcome, though in one a search found only a part of the path. Their r²SCAN+rVV10 barriers and other energies differed by a mean 0.018 eV (under 2%), and by at most 0.05 eV but for two reaction energies (0.13 and 0.28 eV), whose searches probably found different products. The other 2 weren't compared. RPBE has no dispersion term, so can put a state that dispersion binds, as it does a large adsorbed molecule, far too high. The methods' agreement is therefore also counted without it."], "members": [{"member": "1", "note": "Its own record lists a doubt. It's at Al88, which its earlier steps chose, so other members may be at other sites of the glass. Its path ends as *AlF–F + H (on 1 O).", "r²SCAN+rVV10": -1.21, "HSE06-D3(BJ)": -1.1, "rev-vdW-DF2": -1.06, "RPBE": -0.75}, {"member": "2", "note": "Its own record lists a doubt. Its path starts after some of the surface's atoms have changed their bonds, whose barrier wasn't calculated. On its path the gas has already split at other atoms by intermediate 1, at -1.26 eV in r²SCAN+rVV10, and the way on to the named cation is uphill. It's at Al88, which its earlier steps chose, so other members may be at other sites of the glass. It's to the lowest product found, which is at another bond or site than the path. The lowest product also has O46–Al54 and Al80–F100 formed, and O46–Al80 and Al54–O90 parted, which its energy includes.", "r²SCAN+rVV10": -1.67, "HSE06-D3(BJ)": -1.41, "rev-vdW-DF2": -1.71, "RPBE": -1.52}], "agreement": {"margin": 0.03, "all methods but RPBE": {"on_each_member's_sign": {"agree": 2, "disagree": 0}, "on_each_pair's_order": {"agree": 1, "disagree": 0}}, "all methods": {"on_each_member's_sign": {"agree": 2, "disagree": 0}, "on_each_pair's_order": {"agree": 1, "disagree": 0}}, "HSE06-D3(BJ) against r²SCAN+rVV10": {"on_each_member's_sign": {"agree": 2, "disagree": 0}, "on_each_pair's_order": {"agree": 1, "disagree": 0}, "mean_difference": 0.185, "mean_absolute_difference_as_percent_of_the_mean_size": 12.8, "mean_absolute_difference_in_changes_between_members_as_percent_of_their_mean_size": 32.6}, "rev-vdW-DF2 against r²SCAN+rVV10": {"on_each_member's_sign": {"agree": 2, "disagree": 0}, "on_each_pair's_order": {"agree": 1, "disagree": 0}, "mean_difference": 0.055, "mean_absolute_difference_as_percent_of_the_mean_size": 6.6, "mean_absolute_difference_in_changes_between_members_as_percent_of_their_mean_size": 41.3}, "RPBE against r²SCAN+rVV10": {"on_each_member's_sign": {"agree": 2, "disagree": 0}, "on_each_pair's_order": {"agree": 1, "disagree": 0}, "mean_difference": 0.305, "mean_absolute_difference_as_percent_of_the_mean_size": 21.2, "mean_absolute_difference_in_changes_between_members_as_percent_of_their_mean_size": 67.4}}}]}